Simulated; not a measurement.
{"formula": "Sr4Se3S", "space_group": "P4/mmm", "property": "point defect", "of": {"defect": "Cr on Sr's site", "site": ["Sr", "2h", 0.5, 0.5, 0.2549]}, "method": {"name": "HSE06 supercell at one k-point, with the atoms held where r²SCAN+rVV10 left them after a search in PBEsol, and corrected for its size", "program": "VASP 6.6.1, with our DFT code for the band gap and the permittivities, and pydefect 0.10.1 for the correction", "known_error": "Twelve levels of V to Ni in five semiconductors, none an oxide or halide, lay 0.2 eV too near the valence band on average and up to 0.75."}, "notes": ["Charges from +4 to −2 were calculated, in a supercell of 48 atoms whose images lie 9.8 Å apart. There, at one mean-value k-point, away from Γ, VASP relaxed 53 defect structures with PBEsol, and then, with r²SCAN+rVV10, the best at each charge that the defect held. A relaxation stops, often at its first step in the second functional, once it is predicted to gain under 4 meV more in the first or 8 meV in the second, and that gain is counted. One that runs out of steps may have up to 50 meV left. The size correction (after Kumagai and Oba) uses a static permittivity of 10.3 to 10.5 by axis. Of two sites it is on the one that is lowest at a charge of +4, by 0.05 eV in PBEsol. Its other charges were started only there, and on another site its levels may differ.", "VASP then ran HSE06 on five of the defect's structures and on the perfect cell, with the atoms held. Those are the states that were stable in r²SCAN or might become so, with any other spin that lay lowest in PBEsol but that neither of the two could hold, and the hybrid hasn't tested any other charge. The valence-band top is the perfect cell's highest level, moved by r²SCAN's step from its k-point to the true top, and the gap of 3.1 eV is HSE06's by our DFT code.", "Only the nearest neighbours are listed, so longer bonds may be left out.", "The remaining notes are on the crystal's structure and ground state.", "The gap in r²SCAN+rVV10 is typically 20 to 30% too narrow, by our tests."], "caution": "Some of these results are doubtful; see the notes after them.", "values": {"host_band_gap_eV": 3.1, "stable_charges": [1, 0, -1], "transition_levels": [{"charges": "+1/0", "above_valence_band_eV": 1.06, "below_conduction_band_eV": 2.04}, {"charges": "0/-1", "above_valence_band_eV": 2.46, "below_conduction_band_eV": 0.64}]}, "structure": {"cell": {"a": 4.377, "c": 12.371}, "sites": [["Sr", "1a", 0, 0, 0], ["Sr", "1b", 0, 0, 0.5], ["Sr", "2h", 0.5, 0.5, 0.2549], ["Se", "1c", 0.5, 0.5, 0], ["Se", "2g", 0, 0, 0.2516], ["S", "1d", 0.5, 0.5, 0.5]], "relaxed_in": "r²SCAN+rVV10", "starting_structure": "a calculated one from the Open Quantum Materials Database"}, "ground_state": {"method": "r²SCAN+rVV10", "program": "our DFT code", "energy_above_hull_meV_per_atom": 8, "magnetic_order": "none"}, "notes_on_the_results": {"notes": ["As the Fermi level rises through the gap, the defect's charge goes from +1 to 0, then −1. (+1/0) lies 1.06 eV above the valence-band top and 2.04 eV below the conduction-band bottom. (0/−1) lies 2.46 eV above the valence-band top and 0.64 eV below the conduction-band bottom.", "Counting from the valence-band top, the study from r²SCAN+rVV10's energies, in the same gap, has (+1/0) at 1.34 eV; (0/−1) at 2.37 eV.", "At a charge of +1, with three unpaired electrons and 90% of the atoms' spin on one Cr, it has 1 S at 2.57 Å and 5 Se at 2.76 Å, where Sr had 1 S at 3.03 Å and 5 Se at 3.09 to 3.15 Å. At a charge of 0, with four unpaired electrons and 97% of the atoms' spin on one Cr, it has 5 Se at 2.77 to 3.30 Å and 1 S at 2.98 Å, where Sr had 1 S at 3.03 Å and 5 Se at 3.09 to 3.15 Å. At a charge of −1, with five unpaired electrons and 97% of the atoms' spin on one Cr, it has 1 S at 2.48 Å and 2 Se at 2.69 Å, where Sr had 1 S at 3.03 Å and 5 Se at 3.09 to 3.15 Å (of which 3 Se are now 3.68 to 3.98 Å away), and lies 0.9 Å off the site.", "In HSE06 some of the charge is in a band at a charge of −2, so that state is left out.", "At a charge of +4, +2 and 0 at least one starting structure didn't settle, or rearranged the whole cell, and is left out. It didn't settle on every site, so a lower one may have been missed. Where Cr has a partly filled d or f shell, its levels are less sure, since its structures and spins come from semilocal functionals, and a hybrid too can misplace such a shell.", "HSE06 often makes so wide a gap too narrow, by a few tenths of an eV or, in the widest, by over 2 eV, so levels may lie further from one edge or both than is given, and one just inside the true gap may be missed.", "Another form of this crystal is 4 meV per atom lower, so this one may be unstable to a distortion that this supercell can't hold."]}, "run_times": {"this_property": ["Our DFT code, r²SCAN single point, 2 runs (8 atoms): 12 s (36 k-points) and 19 s (144 k-points) on 4 vCPUs (Intel Xeon).", "Our DFT code, r²SCAN single point with band energies, 3 runs (8 atoms): from 10 s (36 k-points, bands at 8 k-points) to 16 s (36 k-points, bands at 40 k-points) on 4 vCPUs (Intel Xeon), summing to 39 s.", "Our DFT code, HSE06 single point (8 atoms, 36 k-points): 24 s on 16 vCPUs (Intel Xeon).", "Our DFT code, r²SCAN DFPT Γ-point phonons, permittivity and Born charges with their ground state (8 atoms, 72 k-points, further k-points of its own for the field's response): 55 s on 16 vCPUs (Intel Xeon).", "pydefect, finite-size charge corrections, 51 runs: 1 to 4 s each on 4 vCPUs, summing to 1.9 min.", "Its runs, timed or not, include those on the perfect crystal, and the semilocal search for the defect's structures."]}}